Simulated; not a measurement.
{"formula": "Ca2HfS4", "space_group": "Pbam", "property": "spin–orbit splittings at the band edges", "method": {"name": "r²SCAN with spin–orbit coupling", "program": "dft", "known_error": "In our tests on 11 semiconductors with no atom heavier than tellurium, r²SCAN's split-off energies were typically 5% under the measured ones (in Carrier and Wei, arXiv:cond-mat/0403409), while its gaps are usually too narrow, and its spin splittings have had only one test against measurement (Sakano et al., arXiv:1205.3005)."}, "notes": ["The bands, and so the gap, were made self-consistent with spin–orbit coupling, with no atom moved.", "The crystal has an inversion, which with time reversal keeps every level twofold, so no band's spins are split.", "The remaining notes are on the crystal's structure and ground state.", "The gap in r²SCAN is typically 20 to 30% too narrow, by our tests."], "caution": "The crystal's structure or ground state is in some doubt; see the notes after the results.", "structure": {"cell": {"a": 6.993, "b": 11.729, "c": 3.864}, "sites": [["Ca", "4g", 0.0939, 0.3171, 0], ["Hf", "2b", 0, 0, 0.5], ["S", "4g", 0.2357, 0.0458, 0], ["S", "4h", 0.1208, 0.7979, 0.5]], "relaxed_in": "r²SCAN", "starting_structure": "a calculated one from the Alexandria database"}, "values": {"r²SCAN_gap_without_the_coupling_eV": 1.79, "r²SCAN_gap_with_the_coupling_eV": 1.78, "valence_top_at": "Γ", "conduction_bottom_at": "Γ", "valence_spin_splitting_meV": 0, "valence_spin_splitting_coefficient_α_eV_Å": 0, "conduction_spin_splitting_meV": 0, "conduction_spin_splitting_coefficient_α_eV_Å": 0}, "ground_state": {"method": "r²SCAN", "program": "dft", "energy_above_hull_meV_per_atom": 24, "magnetic_order": "none"}, "notes_on_the_results": {"notes": ["Without the coupling, neither edge is a threefold level that lies clear of the other bands, so no split-off energy is given.", "The remaining notes are on the crystal's structure and ground state.", "Another structure of this formula, one built by analogy with a form of Sc₂HfS₄, in space group Cmmm, lies 20 meV per atom below the crystal."]}, "run_times": {"this_property": ["r²SCAN+SOC single point with band energies (14 atoms, 30 k-points, with a search for the band edges over many further k-points): 15 s on 16 vCPUs (AMD EPYC)."]}}